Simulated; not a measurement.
{"formula": "Rb2TlTaO4", "space_group": "I-4", "property": "relaxed structure and formation energy", "method": {"name": "r²SCAN", "program": "our DFT code", "known_error": "On oxides and halides in our tests, it missed measured formation enthalpies by 0.07 eV per atom and volumes by 1% on average. Its competing phases and elements may have used any of our builds. Put on one zero, their energies agreed within 0.13 meV per atom in nine of ten, but about one magnetic run in fifty ended in another state."}, "notes": ["A learned potential took the relaxation's first steps, and DFT finished it. No distortion of lower symmetry was looked for, except any that an order of spins or orbitals brings, so the crystal may be unstable against one.", "The values with spin–orbit coupling rest on a further run, with no atom moved. All the others leave it out. In our tests on six compounds, our DFT code and VASP differed by 0.01 eV per atom on average in the coupling's effect on the formation energy.", "The hull is built from a list of measured and predicted phases of these elements, in the same method. Most of those were relaxed by a learned potential and then loosely by DFT, which in a few left the potential's cell as it was.", "In our tests the cohesive energies of 22 transition metals missed by 0.4 eV per atom on average, and a compound carries its elements' errors in proportion.", "Without spin–orbit coupling, which lowers free atoms of Tl, Pb, Bi and Po, the cohesive energy is too high.", "A label such as Rb1 counts that element's sites, in the structure's order.", "The formation energy is relative to bcc Rb, hcp Tl, bcc Ta and O₂ molecules.", "Our list of phases has no other structure of this formula, so none was compared.", "In a wide-gap oxide of Ti, V, Nb, Ta, Mo or W, the gap in r²SCAN is typically 0 to 15% below the measured edge of absorption, by our tests.", "With spin–orbit coupling a gap in r²SCAN is usually too narrow, so it needn't be nearer the real one than the gap without."], "structure": {"cell": {"a": 6.815, "c": 7.648}, "sites": [["Rb", "2a", 0, 0, 0], ["Rb", "2c", 0, 0.5, 0.25], ["Tl", "2b", 0, 0, 0.5], ["Ta", "2d", 0, 0.5, 0.75], ["O", "8g", 0.1521, 0.3364, 0.6106]], "relaxed_in": "r²SCAN", "before_relaxation": {"source": "a calculated one from the Alexandria database", "space_group": "I-4", "cell": {"a": 6.892, "c": 7.841}, "sites": [["Rb", "2a", 0, 0, 0], ["Rb", "2c", 0, 0.5, 0.25], ["Tl", "2b", 0, 0, 0.5], ["Ta", "2d", 0, 0.5, 0.75], ["O", "8g", 0.1519, 0.3367, 0.6122]]}}, "values": {"formation_energy_eV_per_atom": -2.158, "energy_above_hull_meV_per_atom": 71, "cohesive_energy_eV_per_atom": 5.02, "band_gap_eV": 3.1, "gap_is_direct": false, "least_direct_gap_eV": 3.27, "density_g_per_cm3": 5.8, "volume_Å3_per_atom": 22.2, "magnetic_order": "none", "formation_energy_with_spin_orbit_eV_per_atom": -2.137, "band_gap_with_spin_orbit_eV": 2.93, "least_direct_gap_with_spin_orbit_eV": 3.15, "dimensions_of_bonding": 3, "is_polar": false, "nearest_neighbours_Å": {"Ta–O": 1.86, "Tl–O": 2.65, "Rb–O": 2.75}, "neighbours": {"Rb1": "4 O at 2.75 Å [RbO₄, with angles of 95 and 144°]", "Rb2": "8 O (4 at 3.15 and 4 at 3.47 Å) [distorted RbO₈ triangular dodecahedron]", "Tl": "4 O at 2.65 Å [TlO₄, with angles of 96 and 143°]", "Ta": "4 O at 1.86 Å [TaO₄ tetrahedron]", "O": "1 Ta at 1.86 Å, 1 Tl at 2.65 Å and 3 Rb (1 at 2.75, 1 at 3.15 and 1 at 3.47 Å)"}, "shortest_distances_of_other_pairs_Å": {"Rb–Tl": 3.82, "Rb–Ta": 3.82, "Rb–Rb": 3.91, "Tl–Ta": 3.91}, "lowest_mixture_of_other_formulas": [{"formula": "Rb8Ta6O19", "space_group": "I4/m", "share_of_atoms": 0.412, "formation_energy_eV_per_atom": -2.759, "structure_is_from": "the Materials Project"}, {"formula": "Rb3TaO4", "space_group": "Pnma", "share_of_atoms": 0.4, "formation_energy_eV_per_atom": -2.416, "structure_is_from": "Alexandria"}, {"formula": "Tl2O", "space_group": "R-3m", "share_of_atoms": 0.188, "formation_energy_eV_per_atom": -0.664, "structure_is_from": "the Materials Project"}], "energy_above_that_mixture_meV_per_atom": 71}, "notes_on_the_results": {"notes": ["Through its 4 O, Tl shares corners with 4 Ta. Through its 4 O, Ta shares corners with 4 Tl. That count leaves out Rb.", "No moments survive from a start with parallel spins.", "The band gap is indirect, from the zone-boundary point k = (0.5, 0.5, 0.5) to a point near k = (0, 0, 0.54). The least direct gap lies at a point near k = (0, 0, 0.48). Here k is in the reciprocal axes of the conventional cell."]}, "run_times": {"relaxation_and_ground_state": ["The learned potential PET-MAD, first guess at the structure, which DFT may not use (8 atoms): 8 s on 4 vCPUs (AMD EPYC).", "Our DFT code, r²SCAN single point, 3 runs (8 atoms): from 10 s (32 k-points) to 15 s (6×6×6 k-mesh) on 4 vCPUs (Intel Xeon), summing to 39 s.", "Our DFT code, r²SCAN relaxation (8 atoms, 4×4×4 k-mesh, 5 steps): 12 s on 4 vCPUs (Intel Xeon).", "Our DFT code, r²SCAN single point with band energies, 2 runs (8 atoms, 4×4×4 k-mesh): 12 s (bands at 19 k-points) and 22 s (bands at 56 k-points) on 4 vCPUs (Intel Xeon).", "Our DFT code, r²SCAN+SOC single point with band energies (8 atoms, 32 k-points, bands at 13 k-points): 27 s on 4 vCPUs (Intel Xeon).", "Our DFT code, r²SCAN+SOC single point with band energies (8 atoms, 32 k-points, with a search for the band edges over many further k-points): 16 s on 16 vCPUs (Intel Xeon).", "Together these used 12 vCPU-minutes."]}}